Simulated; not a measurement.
{"formula": "KAlMo2O8", "space_group": "P-3m1", "property": "orbital make-up of the electronic states", "method": {"name": "r²SCAN, with Löwdin's projections of the states", "program": "our DFT code", "known_error": "In our tests on 61 crystals, our DFT code and VASP agreed within 0.05 eV on a centre and 1 point on a share nine times in ten, but another choice of orbitals often changes a share by 10 to 60% of itself, and typically moves a centre by 0.1 eV, or by 0.3 for an early metal's d and 0.7 for a metal's p."}, "notes": ["Our DFT code projects the states on free atoms' orbitals, made orthogonal by Löwdin's method, and our own script averages over energy, so counts and shares are approximate.", "A shell's centre is the mean energy of the middle 80% of its filled states, over all its element's atoms, and its marks are the means around their 10% and 90% points. Its count includes its share of the bonds, so a formally empty shell has one too.", "What a shell has below the lowest energy that is counted, as in the 2s bands of N, O and F, is left out, so its count can be short.", "Energies are from the valence-band top, and states are counted down to −12 eV, or −17 for K 3p. A shell may have gaps between its marks, so its centre is a mean and needn't be a level. Weight in a distant band can pull a mark far out, and the centre too.", "The shares of the highest filled and the lowest empty state are means over any states that are degenerate with them. Those within 0.3 eV can differ, since a flatter band nearby can outweigh that state.", "The rest of the states lies in shells that aren't named, such as most elements' outer s, or in no orbital, as between the atoms. Most metals' empty p shells aren't projected on, so their neighbours' counts and shares take in part of that weight.", "The remaining notes are on the crystal's structure and ground state.", "In a wide-gap oxide of Ti, V, Nb, Ta, Mo or W, the gap in r²SCAN is typically 0 to 15% below the measured edge of absorption, by our tests."], "structure": {"cell": {"a": 5.554, "c": 7.024}, "sites": [["K", "1a", 0, 0, 0], ["Al", "1b", 0, 0, 0.5], ["Mo", "2d", "1/3", "2/3", 0.2618], ["O", "2d", "1/3", "2/3", 0.0166], ["O", "6i", 0.158, 0.842, 0.341]], "relaxed_in": "r²SCAN", "starting_structure": "a calculated one from the Materials Project"}, "values": {"filled_shells": {"K 3p": {"electrons_per_atom": 6.0, "centre_eV": -10.86, "lower_mark_eV": -10.9, "upper_mark_eV": -10.8}, "Al 3p": {"electrons_per_atom": 0.6, "centre_eV": -4.42, "lower_mark_eV": -5.0, "upper_mark_eV": -2.0}, "Mo 4d": {"electrons_per_atom": 3.4, "centre_eV": -3.71, "lower_mark_eV": -5.0, "upper_mark_eV": -2.5}, "O 2p": {"electrons_per_atom": 4.8, "centre_eV": -2.07, "lower_mark_eV": -4.6, "upper_mark_eV": -0.4}}, "shares_within_0.3_eV_of_the_valence_band_top_percent": {"O 2p": 98, "the rest": 1}, "shares_within_0.3_eV_of_the_conduction_band_bottom_percent": {"Mo 4d": 56, "O 2p": 36, "Al 3p": 1, "the rest": 7}, "shares_of_the_highest_filled_state_percent": {"O 2p": 99, "the rest": 1}, "shares_of_the_lowest_empty_state_percent": {"Mo 4d": 58, "O 2p": 36, "the rest": 6}}, "ground_state": {"method": "r²SCAN", "program": "our DFT code", "energy_above_hull_meV_per_atom": 0, "magnetic_order": "none"}, "notes_on_the_results": {"notes": ["The highest energy at which K 3p holds most of the states is −10.80 eV, and the next band begins 4.75 eV above that."]}, "run_times": {"this_property": ["Our DFT code, r²SCAN single point with density of states (12 atoms, 100 k-points, 1,152-point k-mesh for the density of states): 7 s on 16 vCPUs (AMD EPYC)."]}}